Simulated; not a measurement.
{"formula": "LaTiS3", "space_group": "Pnma", "property": "orbital make-up of the electronic states", "method": {"name": "r²SCAN, with Löwdin's projections of the states", "program": "our DFT code", "known_error": "In our tests on 61 crystals, our DFT code and VASP agreed within 0.05 eV on a centre and 1 point on a share nine times in ten, but another choice of orbitals often changes a share by 10 to 60% of itself, and typically moves a centre by 0.1 eV, or by 0.3 for an early metal's d and 0.7 for a metal's p."}, "notes": ["Our DFT code projects the states on free atoms' orbitals, made orthogonal by Löwdin's method, and our own script averages over energy, so counts and shares are approximate.", "A shell's centre is the mean energy of the middle 80% of its filled states, over all its element's atoms, and its marks are the means around their 10% and 90% points. Its count includes its share of the bonds, so a formally empty shell has one too.", "The shares of the highest filled and the lowest empty state are means over any states that are degenerate with them. Those within 0.3 eV can differ, since a flatter band nearby can outweigh that state.", "The rest of the states lies in shells that aren't named, such as most elements' outer s, or in no orbital, as between the atoms. Most metals' empty p shells aren't projected on, so their neighbours' counts and shares take in part of that weight.", "The d shell of La is wide enough to take in part of the neighbours' states, so its weight in the filled states can be too high.", "The f shell of La is empty in the free atom, so its count is mixed in from other states, and its weight in the filled states depends much on the projection.", "r²SCAN puts the empty f levels of La too low, so their share of the lowest empty states can be too high.", "The remaining notes are on the crystal's structure and ground state.", "r²SCAN can choose the wrong magnetic order, or give one to a crystal that really has none."], "caution": "The crystal's structure or ground state is in some doubt; see the notes after the results.", "values": {"filled_shells": {"La 5d": {"electrons_per_atom": 1.8, "centre_eV": null, "lower_mark_eV": null, "upper_mark_eV": -2.2}, "La 4f": {"electrons_per_atom": 0.2, "centre_eV": -2.7, "lower_mark_eV": -4.4, "upper_mark_eV": -0.9}, "Ti 3d": {"electrons_per_atom": 2.7, "centre_eV": -2.82, "lower_mark_eV": null, "upper_mark_eV": -0.1}, "S 3p": {"electrons_per_atom": 4.6, "centre_eV": -3.59, "lower_mark_eV": -5.3, "upper_mark_eV": -2.0}}, "shares_within_0.3_eV_of_the_valence_band_top_percent": {"Ti 3d": 77, "S 3p": 13, "La 5d": 4, "La 4f": 2, "the rest": 4}, "shares_within_0.3_eV_of_the_conduction_band_bottom_percent": {"Ti 3d": 73, "S 3p": 10, "La 5d": 9, "La 4f": 3, "the rest": 4}, "shares_of_the_highest_filled_state_percent": {"Ti 3d": 75, "S 3p": 17, "La 4f": 4, "La 5d": 2, "the rest": 3}, "shares_of_the_lowest_empty_state_percent": {"Ti 3d": 52, "La 5d": 31, "S 3p": 8, "La 4f": 4, "the rest": 6}}, "structure": {"cell": {"a": 7.988, "b": 3.814, "c": 13.363}, "sites": [["La", "4c", 0.0811, 0.25, 0.1703], ["Ti", "4c", 0.3533, 0.25, 0.9495], ["S", "4c", 0.2014, 0.25, 0.789], ["S", "4c", 0.3347, 0.25, 0.5076], ["S", "4c", 0.4742, 0.25, 0.1131]], "relaxed_in": "r²SCAN", "starting_structure": "a calculated one from the Materials Project"}, "ground_state": {"method": "r²SCAN", "program": "our DFT code", "energy_above_hull_meV_per_atom": 15, "magnetic_order": "antiferromagnetic"}, "notes_on_the_results": {"notes": ["Part of La 5d lies far down, among the s bands, which pull its lower mark down to −13.0 eV, and can pull its centre too, which comes out at −4.80 eV, so neither is given as a value.", "Part of Ti 3d lies far down, among the s bands, which pull its lower mark down to −7.3 eV, so that isn't given as a value.", "Energies are from the valence-band top, and states are counted down to −12 eV, or −17 for La 5d, Ti 3d and S 3p. A shell may have gaps between its marks, so its centre is a mean and needn't be a level. Weight in a distant band can pull a mark far out, and the centre too.", "The remaining notes are on the crystal's structure and ground state.", "In its magnetic order, a distortion shifts atoms by up to 0.10 Å, which is averaged out in the structure that is given.", "Calculated moments can open a gap as narrow as this crystal's in one that is really a metal, as r²SCAN's do in TaSe₂, though a real gap may also be wider."]}, "run_times": {"this_property": ["Our DFT code, r²SCAN single point with density of states (80 atoms, 3×3×3 k-mesh, 5×5×5 k-mesh for the density of states, spin-polarised): 25 min on 16 vCPUs (AMD EPYC)."]}}